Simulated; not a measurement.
{"formula": "LaNi2SnSb", "space_group": "P4/nmm", "property": "electric field gradients and quadrupole couplings", "method": {"name": "r²SCAN", "program": "our DFT code", "known_error": "In our tests on 74 crystals, 83 quadrupole couplings of various elements lay typically 10% from the measured ones, and within 25% four times in five, though small ones can be far off."}, "notes": ["The gradients are for atoms at rest. Vzz is the tensor's principal value of largest size. A coupling is the size of eQVzz/h, for the isotope's tabulated quadrupole moment Q (Stone, IAEA, INDC(NDS)-0833, 2021). A site's number counts its element's sites in the structure's order.", "Spin–orbit coupling is left out, which can move the gradients at and beside Sn and Sb. In our tests it moved some heavy elements' by next to nothing, and Bi's in Bi₂Se₃ by over half."], "caution": "Some of these results are doubtful; see the notes after them.", "structure": {"origin_choice": 2, "cell": {"a": 4.42, "c": 10.278}, "sites": [["La", "2c", 0.25, 0.25, 0.2397], ["Ni", "2a", 0.75, 0.25, 0], ["Ni", "2c", 0.25, 0.25, 0.6293], ["Sn", "2b", 0.75, 0.25, 0.5], ["Sb", "2c", 0.25, 0.25, 0.8742]], "relaxed_in": "r²SCAN", "starting_structure": "a calculated one from the Open Quantum Materials Database"}, "values": {"sites": {"La": {"Vzz_1e21_V_per_m2": 3.42, "asymmetry": 0.0, "isotope": "139La", "quadrupole_coupling_size_MHz": 17.0, "highest_NQR_line_MHz": 3.65}, "Ni1": {"Vzz_1e21_V_per_m2": -0.03}, "Ni2": {"Vzz_1e21_V_per_m2": -1.43, "asymmetry": 0.0, "isotope": "61Ni", "quadrupole_coupling_size_MHz": 5.6, "highest_NQR_line_MHz": 2.8}, "Sn": {"Vzz_1e21_V_per_m2": -14.5, "asymmetry": 0.0}, "Sb": {"Vzz_1e21_V_per_m2": 2.53, "asymmetry": 0.0, "Vzz_axis": "along c (towards a neighbouring Ni)", "isotope": "121Sb", "quadrupole_coupling_size_MHz": 33.3, "highest_NQR_line_MHz": 9.98}}}, "ground_state": {"method": "r²SCAN", "program": "our DFT code", "energy_above_hull_meV_per_atom": 8, "magnetic_order": "none"}, "notes_on_the_results": {"notes": ["By Löwdin's projections, Sb's p orbital along the axis of Vzz holds 1.23 electrons, and the two across it 1.26 each on average. These counts move charge from anions to cations, so they compare only between sites with like neighbours, and to about 0.03 electron. In our tests an imbalance of under 0.2 electron followed the gradient poorly.", "The gradient at Ni1 and Ni2 is less sure than the known error says. In our repeats of gradients over 0.3 × 10²¹ V/m² that passed our other checks, our DFT code's and VASP's sizes differed by over a quarter at 17 of 48 sites of Ni and 12 of 44 of Ir, against 4% of all others.", "At La, Ni1, Ni2 and Sn, a coarser mesh of k-points may change the gradient by up to a quarter, or by 0.04 × 10²¹ V/m² where it is small.", "At Ni1 the asymmetry comes out as 0.00, and 61Ni's coupling and highest NQR line as 0.13 and 0.065 MHz. Only Vzz is given as a value, and it shows only that the gradient is near zero, since in a metal so small a one may be mostly the k-mesh's noise."]}, "run_times": {"this_property": ["Our DFT code, r²SCAN single point with electric field gradients, 2 runs (10 atoms): 11 s (968 k-points) and 27 s (1,960 k-points) on 16 vCPUs (AMD EPYC).", "Our DFT code, r²SCAN single point (10 atoms, 432 k-points): 38 s on 4 vCPUs (AMD EPYC).", "Together these used 13 vCPU-minutes."]}}